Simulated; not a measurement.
{"material": "amorphous Ge₃₂As₇Se₆₁", "family": "infrared chalcogenide glasses", "design": {"base": "Se", "second": "Ge", "second_percent": 32, "third": "As", "third_percent": 7, "fourth": null, "fourth_percent": 0}, "nominal_atomic_percent": {"As": 7.0, "Ge": 32.0, "Se": 61.0}, "method": "One cell of this glass, which learned potentials quenched from the melt and DFT then relaxed. One cell's values scatter about the glass's. The melts were cooled under a load, which was chosen to bring six trial glasses near their measured densities. So fast a quench leaves more disorder than a real glass has, and the composition may really crystallise or unmix. VASP then calculated the cells in r²SCAN+rVV10 at one k-point, without spin. A cell counts as relaxed if no force is over 0.15 eV/Å. A learned potential proposes how the ions follow a strain or a field, and directions in which it slides are pinned. That can leave one cell's modulus a fifth too high. The moduli are Voigt's averages, an upper bound. Neighbours are counted within 0.4 Å of the sum of their covalent radii but not across four-membered rings, and their means are over the atoms. The mean bond length averages each kind of bond's median. The formation energy is from the elements' crystals and molecules, whose runs had their own cutoff and k-meshes, with no correction. The electrons' responses are plain r²SCAN's. The spectrum is of independent electrons on a finer mesh, with the empty bands raised by HSE06's shift. Tauc's line is fitted where α is 100,000 to 400,000 per cm. The index is at 1550 nm, from that spectrum alone. The index leaves out the defects' absorption, below the Tauc gap or under 0.25 eV in r²SCAN. A nearly gapless cell's index can be a fifth from the others'.", "check_against_measurements": {"summary": "Against measurements on chalcogenide films and glasses, this method's mean error, and its root-mean-square error in a change, were: density 3% low and 4% (32 cases, and 1 with no value); Young's modulus 14% low and 20% (32 cases); index 7% high and 11% (18 cases); dielectric constant κ 4% high and 24% (8 cases, and 2 with no value); Tauc gap 22% low and 29% (27 cases). Over amorphous materials of all sorts, they were 1% high and 2% for 50 bond lengths, and 1% high and 13% for 53 coordination numbers. Between like materials the Tauc gap did no better than predicting no change. There were too few cases to judge dielectric constant κ. No formation energy or thermal conductivity was compared.", "properties": {"density": {"bar": "met", "least_change_taken_as_resolved": "10%"}, "Young's modulus": {"bar": "missed, with an error in a change of 20%, against a bar of 13% and 44% for predicting no change", "least_change_taken_as_resolved": "22%"}, "refractive index": {"bar": "missed, with an error in a change of 11%, against a bar of 3.5% and 22% for predicting no change", "least_change_taken_as_resolved": "13%"}, "mean bond length": {"bar": "missed, with an error in a change of 2.7% among films, against a bar of 2% and 22% for predicting no change", "least_change_taken_as_resolved": "4%"}, "mean coordination number": {"bar": "missed, with an error in a change of 13% (15% among films), against a bar of 10% and 69% for predicting no change", "least_change_taken_as_resolved": "17%"}}, "failed": {"Tauc gap, between like materials": "an error in a change of 29%, against a bar of 9% and 24% for predicting no change"}}, "atoms_in_the_cell": {"As": 8, "Ge": 32, "Se": 61}, "density_g_per_cm3": 4.385, "youngs_modulus_gpa": 21.201, "mean_coordination": 2.653, "mean_bond_length_angstrom": 2.396, "formation_energy_ev_per_atom": -0.177, "static_dielectric_constant": 10.363, "refractive_index": 2.661, "tauc_gap_ev": 1.524, "bulk_modulus_gpa": 14.799, "shear_modulus_gpa": 8.405, "electronic_dielectric_constant": 6.851, "hse06_gap_between_levels_at_gamma_ev": 1.765, "failures": [], "structure_from_the_learned_potential": {"cubic_cell_side_angstrom": 14.298, "positions_angstrom": {"As": [[0.125, 4.462, 2.477], [4.746, 6.16, 4.37], [8.286, 12.065, 7.113], [12.997, 10.004, 12.039], [1.763, 2.603, 2.308], [12.422, 2.989, 2.209], [13.492, 8.488, 5.023], [12.595, 8.085, 2.697]], "Ge": [[2.626, 5.48, 0.241], [3.483, 6.997, 11.561], [8.362, 0.63, 0.665], [9.906, 3.64, 10.494], [0.589, 12.08, 10.855], [11.477, 5.272, 4.844], [4.273, 7.131, 6.565], [6.351, 12.193, 14.135], [0.959, 12.231, 3.313], [4.065, 3.554, 7.329], [4.451, 11.34, 11.826], [7.122, 1.518, 6.779], [6.398, 2.525, 9.896], [2.442, 0.332, 5.586], [11.059, 10.071, 2.818], [12.263, 1.118, 11.437], [13.654, 10.8, 0.037], [2.983, 12.463, 8.693], [10.291, 10.837, 6.312], [14.146, 0.283, 0.507], [8.368, 1.527, 4.065], [7.258, 8.579, 5.801], [1.737, 8.694, 4.565], [2.814, 9.911, 0.321], [11.116, 7.053, 7.57], [13.469, 4.085, 9.962], [5.632, 4.634, 12.571], [0.444, 0.806, 8.626], [11.586, 6.814, 11.363], [10.38, 10.174, 9.694], [8.055, 11.954, 3.482], [7.491, 3.422, 1.209]], "Se": [[7.986, 4.221, 9.266], [13.766, 6.418, 10.389], [12.228, 14.146, 13.438], [9.38, 2.657, 0.003], [2.358, 10.286, 11.997], [10.932, 6.335, 2.81], [3.825, 7.522, 14.128], [6.453, 7.77, 3.716], [13.325, 0.756, 2.654], [2.602, 6.737, 3.493], [5.876, 6.411, 11.087], [9.407, 1.631, 6.184], [4.057, 13.438, 6.843], [4.06, 2.657, 9.503], [9.721, 8.557, 5.86], [5.926, 12.173, 2.132], [6.334, 0.47, 4.791], [3.646, 3.97, 1.789], [6.606, 10.88, 5.861], [9.676, 5.402, 6.35], [8.762, 9.822, 2.377], [2.143, 14.181, 10.222], [4.936, 11.42, 9.508], [12.744, 14.172, 9.454], [0.271, 14.17, 6.444], [4.567, 13.369, 13.036], [6.186, 1.42, 1.239], [2.714, 10.542, 3.45], [11.027, 11.301, 11.658], [6.522, 5.399, 0.359], [0.596, 8.936, 0.717], [6.329, 2.378, 12.234], [11.507, 11.733, 4.526], [13.521, 6.205, 5.744], [1.053, 12.488, 0.558], [11.635, 11.51, 1.006], [1.58, 1.793, 0.024], [2.998, 5.621, 7.82], [2.721, 2.7, 5.541], [11.838, 8.183, 13.231], [2.87, 9.013, 6.666], [8.2, 10.997, 9.275], [6.289, 3.791, 6.605], [12.079, 3.001, 4.591], [9.857, 7.79, 9.929], [1.053, 11.135, 8.639], [6.213, 10.15, 12.891], [0.719, 3.177, 8.381], [11.946, 10.63, 7.999], [0.266, 5.445, 0.298], [9.925, 1.357, 11.099], [11.473, 3.941, 8.738], [9.593, 0.069, 2.626], [6.366, 7.486, 7.678], [7.04, 0.478, 8.909], [8.131, 3.827, 3.446], [13.649, 2.919, 11.998], [8.447, 13.135, 13.466], [10.424, 5.02, 12.375], [3.177, 4.491, 12.41], [2.756, 13.936, 3.374]]}}, "structure_relaxed_by_dft": {"cubic_cell_side_angstrom": 14.312, "positions_angstrom": {"As": [[0.107, 4.478, 2.542], [4.692, 6.323, 4.402], [8.358, 12.13, 7.214], [13.193, 10.027, 12.048], [1.685, 2.553, 2.318], [12.455, 2.991, 2.134], [13.387, 8.488, 5.081], [12.692, 8.084, 2.674]], "Ge": [[2.673, 5.397, 0.31], [3.488, 7.035, 11.743], [8.44, 0.492, 0.631], [9.766, 3.755, 10.576], [0.306, 12.441, 10.764], [11.388, 5.272, 4.775], [4.251, 7.14, 6.667], [6.528, 12.037, 14.123], [0.9, 12.36, 3.184], [3.969, 3.438, 7.307], [4.553, 11.183, 11.834], [7.11, 1.442, 6.802], [6.254, 2.471, 9.887], [2.318, 0.242, 5.541], [11.203, 10.13, 2.755], [12.412, 1.236, 11.286], [13.845, 10.866, 0.012], [2.982, 12.579, 8.966], [10.26, 10.786, 6.296], [14.156, 0.309, 0.401], [8.375, 1.438, 4.073], [7.172, 8.746, 5.818], [1.63, 8.743, 4.781], [3.03, 9.874, 0.366], [11.107, 6.724, 7.722], [13.411, 4.277, 9.719], [5.614, 4.594, 12.573], [0.817, 1.055, 8.334], [11.593, 6.882, 11.457], [10.434, 10.132, 9.711], [8.162, 11.907, 3.476], [7.507, 3.284, 1.163]], "Se": [[7.829, 4.17, 9.237], [13.68, 6.592, 10.272], [12.228, 0.026, 13.334], [9.417, 2.54, 14.264], [2.506, 10.071, 12.222], [10.953, 6.4, 2.743], [3.932, 7.411, 0.011], [6.226, 8.08, 3.731], [13.373, 0.734, 2.588], [2.505, 6.838, 3.605], [5.86, 6.402, 11.124], [9.401, 1.594, 6.208], [3.939, 13.567, 6.994], [3.919, 2.441, 9.448], [9.569, 8.57, 5.808], [6.07, 12.09, 2.114], [6.334, 0.391, 4.808], [3.631, 3.9, 1.878], [6.562, 11.039, 6.038], [9.528, 5.41, 6.197], [8.924, 9.934, 2.189], [2.362, 13.846, 10.872], [4.887, 11.228, 9.49], [13.097, 14.204, 9.454], [0.082, 14.301, 6.14], [4.757, 13.22, 13.042], [6.251, 1.246, 1.228], [2.544, 10.763, 3.951], [11.18, 11.288, 11.626], [6.501, 5.272, 0.382], [0.715, 9.075, 0.927], [6.31, 2.333, 12.221], [11.572, 11.716, 4.558], [13.4, 6.179, 5.808], [1.167, 12.617, 0.29], [11.883, 11.652, 1.038], [1.519, 1.9, 14.292], [2.997, 5.54, 7.826], [2.615, 2.65, 5.528], [12.013, 8.216, 13.318], [2.712, 8.921, 6.932], [8.278, 11.048, 9.364], [6.227, 3.696, 6.632], [11.999, 2.982, 4.501], [9.818, 7.794, 10.066], [1.001, 11.384, 8.648], [6.38, 10.003, 12.874], [0.24, 3.517, 7.861], [11.945, 10.471, 7.952], [0.318, 5.53, 0.398], [10.073, 1.422, 10.819], [11.24, 4.194, 8.719], [9.64, 14.286, 2.649], [6.379, 7.523, 7.676], [7.012, 0.422, 8.939], [8.153, 3.727, 3.399], [13.721, 3.125, 11.773], [8.639, 12.993, 13.49], [10.451, 5.06, 12.468], [3.166, 4.463, 12.439], [2.842, 13.933, 3.324]]}}, "run_times": ["melt and quench on a learned NEP in LAMMPS, and an anneal on PET-MAD-S 1.6, 6 runs (96 to 101 atoms): 981 to 1,167 s each on 4 vCPUs (AMD EPYC).", "r²SCAN+rVV10 relaxation in VASP, 6 runs (96 to 101 atoms): 564 to 1,527 s each on 16 vCPUs (AMD EPYC, Intel Xeon).", "r²SCAN response to a field in VASP, 4 runs (96 to 101 atoms): 1,035 to 2,785 s each on 16 vCPUs (AMD EPYC, Intel Xeon).", "r²SCAN+rVV10 force constants in VASP, 4 runs (96 to 101 atoms): 397 to 857 s each on 16 vCPUs (Intel Xeon).", "r²SCAN+rVV10 elastic constants in VASP, 6 runs (96 to 101 atoms): 671 to 1,876 s each on 16 vCPUs (AMD EPYC, Intel Xeon).", "HSE06 levels in VASP, 4 runs (96 to 101 atoms): 139 to 244 s each on 16 vCPUs (AMD EPYC, Intel Xeon).", "r²SCAN optical spectrum in VASP, 4 runs (96 to 101 atoms): 354 to 912 s each on 16 vCPUs (AMD EPYC, Intel Xeon)."]}